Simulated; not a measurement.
{"formula": "CsSmMgCl6", "space_group": "P312", "property": "refractive index and optical absorption", "method": {"name": "r²SCAN+rVV10 by independent particles, moved to HSE06's gap, without excitons, local fields, phonons or spin–orbit coupling", "program": "our DFT code", "known_error": "We have no test with 4f electrons held in the core, and in our tests on 54 other crystals with direct gaps over 1.2 eV, it missed the refractive index measured below the gap by 3% on average."}, "notes": ["The 4f electrons of Sm are held in the core, so every transition from or to them is missing, and the real crystal can absorb light below these onsets.", "The onsets rest on HSE06's gap, which is too narrow in such halides, and leave out excitons, which lower a real edge and so take back part of that error. In our tests on five, that gap lay from 1.5 eV under the measured edge of absorption to 0.3 above it.", "The remaining notes are on the crystal's structure and ground state.", "Sm is calculated as trivalent, with its 4f electrons held in the core, so their moment and levels are left out. Its PAW file is pslibrary's, regenerated with an added f projector that was set by agreement with VASP.", "Sm's empty 4f level may really lie below the conduction band, and narrow the gap.", "The gap in r²SCAN+rVV10 is usually too narrow, unless a real 4f level lies inside it."], "values": {"refractive_index_at_long_wavelengths": 1.62, "electronic_permittivity": 2.63, "refractive_index_at_589_nm": 1.64, "refractive_index_at_589_nm_by_polarisation": {"across c": 1.65, "along c": 1.63}, "birefringence_at_long_wavelengths": 0.011, "birefringence_at_589_nm": 0.012, "abbe_number": 43, "onset_of_direct_absorption_at_1_per_μm_eV": 6.58, "onset_above_band_gap_eV": 0.06, "onset_of_direct_absorption_at_10_per_μm_eV": 6.69, "direct_absorption_at_589_nm_per_μm": 0, "efficiency_of_an_ideal_solar_cell_0.5_μm_thick_by_direct_absorption_percent": 0.0}, "structure": {"cell": {"a": 6.791, "c": 7.59}, "sites": [["Cs", "1a", 0, 0, 0], ["Sm", "1d", "1/3", "2/3", 0.5], ["Mg", "1f", "2/3", "1/3", 0.5], ["Cl", "6l", 0.3842, 0.0207, 0.3042]], "relaxed_in": "r²SCAN+rVV10", "starting_structure": "a calculated one from the Alexandria database"}, "ground_state": {"method": "r²SCAN+rVV10", "program": "our DFT code", "energy_above_hull_meV_per_atom": 65, "magnetic_order_without_4f_moments": "none"}, "notes_on_the_results": {"notes": ["Every transition is moved up by 0.85 eV, which makes the least direct gap 6.53 eV, as in HSE06. That is also its band gap, to within 0.02 eV.", "The transition across r²SCAN+rVV10's least direct gap, at Γ, is weak: its Kane energy 2|p|²/m is 0.56 eV, as a mean over polarisations (0.84 across c and 0.00 along c). That is summed over the 2 transitions within about 0.03 eV of the lowest. The first transition at that point whose mean Kane energy is 1 eV or more lies 0.18 eV higher.", "Some polarisation reaches 1 per μm at 6.55 eV, and at 6.63 eV all of them do, a spread of 0.08 eV. By axis, it is first reached at 6.55 eV across c and 6.63 eV along c.", "Up to 14 eV, the mean ε₂, smoothed by 0.1 eV, has peaks of 3.2 at 7.0 eV, 3.5 at 9.3 eV and 2.8 at 12.9 eV."]}, "run_times": {"this_property": ["Our DFT code, HSE06 single point with band energies (9 atoms, 3×3×3 k-mesh, bands at 5 k-points): 55 s on 16 vCPUs (Intel Xeon).", "Our DFT code, r²SCAN+rVV10 single point with independent-particle optics (9 atoms, 4×4×4 k-mesh, 98 bands, k·p interpolation between the k-points): 62 s on 4 vCPUs (Intel Xeon).", "Our DFT code, r²SCAN+rVV10 single point with independent-particle optics (9 atoms, 4×4×4 k-mesh, 1 k-point for the optics, 38 empty bands): 33 s on 4 vCPUs (Intel Xeon).", "Together these used 21 vCPU-minutes."]}}